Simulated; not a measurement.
{"formula": "Li6FeCl8", "space_group": "I4/mmm", "property": "relaxed structure and formation energy", "method": {"name": "r²SCAN+U (U = 2.5 eV on Fe)", "program": "dft", "known_error": "On oxides and halides with a U in our tests, it missed measured formation enthalpies by 0.03 eV per atom and volumes by 1% on average. Its competing phases and elements may have used any of our builds. Put on one zero, their energies agreed within 0.13 meV per atom in nine of ten, but about one magnetic run in fifty ended in another state."}, "notes": ["The hull is built from a list of measured and predicted phases of these elements, in the same method. Most of those were relaxed by a learned potential and then loosely by DFT, which in a few left the potential's cell as it was.", "The energies of the metals with a U, and of O₂, F₂ and Cl₂, each have a shift that is fitted to measured formation enthalpies.", "A label such as Li1 counts that element's sites, in the structure's order.", "The formation energy is relative to bcc Li, Fe's fitted energy and Cl₂'s fitted energy.", "Our list of phases has no other structure of this formula, so none was compared.", "Its gap is called direct or indirect in the zone of the magnetic cell, which is twice as large as the crystal's primitive cell and folds its bands.", "In our tests on five chlorides and bromides, the gap in r²SCAN with a U was up to 1.5 eV too narrow.", "r²SCAN+U can choose the wrong magnetic order, or give one to a crystal that really has none.", "With a U, an order of the d orbitals can distort a crystal far more than it really does."], "caution": "Some of these results are doubtful; see the notes after them.", "values": {"formation_energy_eV_per_atom": -1.89, "energy_above_hull_meV_per_atom": 2, "band_gap_eV": 3.27, "gap_is_direct": true, "least_direct_gap_eV": 3.27, "density_g_per_cm3": 2.35, "volume_Å3_per_atom": 17.99, "magnetic_order": "antiferromagnetic", "kind_of_order_is_decided_in_this_method": true, "net_moment_μB_per_formula_unit": 0.0, "dimensions_of_bonding": 3, "is_polar": false, "nearest_neighbours_Å": {"Fe–Cl": 2.48, "Li–Cl": 2.56}, "neighbours": {"Li1": "6 Cl (4 at 2.56 and 2 at 2.57 Å) [LiCl₆ octahedron, angles 86 to 94°]", "Li2": "6 Cl (4 at 2.56 and 2 at 2.57 Å) [LiCl₆ octahedron, angles 87 to 93°]", "Fe": "6 Cl (4 at 2.48 and 2 at 2.50 Å) [FeCl₆ octahedron]", "Cl1": "6 Li (4 at 2.56 and 2 at 2.57 Å)", "Cl2": "1 Fe at 2.50 Å and 4 Li at 2.56 Å", "Cl3": "1 Fe at 2.48 Å and 4 Li (2 at 2.56 and 2 at 2.57 Å)"}, "shortest_distances_of_other_pairs_Å": {"Li–Li": 3.62, "Li–Fe": 3.62}, "lowest_mixture_of_other_formulas": [{"formula": "LiCl", "space_group": "Fm-3m", "share_of_atoms": 0.533, "formation_energy_eV_per_atom": -2.059, "structure_is_from": "the Materials Project"}, {"formula": "Li2FeCl4", "space_group": "Imma", "share_of_atoms": 0.467, "formation_energy_eV_per_atom": -1.702, "structure_is_from": "the Materials Project"}], "energy_above_that_mixture_meV_per_atom": 2}, "structure": {"cell": {"a": 7.243, "c": 10.289}, "sites": [["Li", "4c", 0, 0.5, 0], ["Li", "8f", 0.25, 0.25, 0.25], ["Fe", "2a", 0, 0, 0], ["Cl", "4d", 0, 0.5, 0.25], ["Cl", "4e", 0, 0, 0.2433], ["Cl", "8h", 0.242, 0.242, 0]], "relaxed_in": "r²SCAN+U (U = 2.5 eV on Fe)", "before_relaxation": {"source": "a calculated one from the Materials Project", "space_group": "Fm-3m", "cell": {"a": 10.322}, "sites": [["Li", "24d", 0, 0.25, 0.25], ["Fe", "4a", 0, 0, 0], ["Cl", "8c", 0.25, 0.25, 0.25], ["Cl", "24e", 0.2401, 0, 0]]}}, "notes_on_the_results": {"notes": ["A learned potential took the relaxation's first steps, and DFT finished it. Its relaxation looked for no distortion of lower symmetry, except any that an order of spins or orbitals brings. A separate calculation of its harmonic phonons, in the same method, gave an imaginary mode. That may mean that the crystal would distort at 0 K, but in a metal or a magnet it can also be only an error of that calculation. These values are for the structure as given.", "The crystal's structure is within 0.1 Å of space group Fm-3m.", "The crystal's relaxation began in space group Fm-3m with 15 atoms in the primitive cell, and didn't keep that symmetry.", "Through its 6 Cl, each Li shares edges with 8 Li and 2 Fe, and corners with 6 Li (Li–Cl–Li 176 to 180°). Through its 6 Cl, Fe shares edges with 12 Li.", "The spins lie 7.2 Å or more apart and hardly couple, so they would be paramagnetic at all but the lowest temperatures.", "Occupations of the d shells' natural orbitals, out of 1 for each spin, with U = 2.5 eV on Fe: Fe, majority 1.00 × 5 and minority 0.99, 0.13, 0.11, 0.03 × 2.", "The electrons with a U may settle in several states, and this is the lowest that a search found in this cell. The orbitals with a U have less symmetry than the starting structure, and the atoms were free to follow."]}, "run_times": {"relaxation_and_ground_state": ["r²SCAN+U single point (15 atoms, 4×4×4 k-mesh, spin-polarised): 17 s on 4 vCPUs (AMD EPYC).", "r²SCAN+U search for the lowest filling of the orbitals, 3 runs (spin-polarised, light settings): from 12 s (30 atoms, 4 k-points) to 51 s (15 atoms, 2×2×2 k-mesh) on 4 vCPUs (AMD EPYC), summing to 87 s.", "r²SCAN+U single point, 9 runs (15 atoms): from 7 s (48 k-points, light settings) to 15 s (48 k-points, spin-polarised) on 4 vCPUs (AMD EPYC), summing to 1.9 min.", "r²SCAN+U single point, 5 runs (30 atoms, spin-polarised, light settings): from 8 s (16 k-points) to 25 s (24 k-points) on 16 vCPUs, summing to 61 s.", "r²SCAN+U relaxation, 6 runs (spin-polarised): from 7 s (15 atoms, 48 k-points, 2 steps) to 30 s (30 atoms, 72 k-points, 2 steps) on 16 vCPUs (AMD EPYC), summing to 77 s.", "r²SCAN+U single point with band energies, 2 runs (30 atoms, 72 k-points, spin-polarised): 23 s (bands at 21 k-points) and 33 s (bands at 52 k-points) on 16 vCPUs (AMD EPYC).", "Together these used 66 vCPU-minutes."]}}